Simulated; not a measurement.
{"formula": "YAgO2", "space_group": "P6_3/mmc", "property": "relaxed structure and formation energy", "method": {"name": "r²SCAN", "program": "dft", "known_error": "On oxides and halides in our tests, it missed measured formation enthalpies by 0.07 eV per atom and volumes by 1% on average. Its competing phases and elements may have used any of our builds. Put on one zero, their energies agreed within 0.13 meV per atom in nine of ten, but about one magnetic run in fifty ended in another state."}, "notes": ["A learned potential took the relaxation's first steps, and DFT finished it. No distortion of lower symmetry was looked for, except any that an order of spins or orbitals brings, so the crystal may be unstable against one.", "The hull is built from a list of measured and predicted phases of these elements, in the same method. Most of those were relaxed by a learned potential and then loosely by DFT, which in a few left the potential's cell as it was.", "In our tests the cohesive energies of 22 transition metals missed by 0.4 eV per atom on average, and a compound carries its elements' errors in proportion.", "The formation energy is relative to fcc Ag, hcp Y (ferromagnetic in r²SCAN, unlike the real metal; the moments lower that metal by about 40 meV per Y atom) and O₂ molecules.", "r²SCAN puts Cu's and Ag's filled d levels too high, so such a compound's gap is typically 0.8 to 1.5 eV too narrow, and can close."], "structure": {"cell": {"a": 3.504, "c": 12.408}, "sites": [["Ag", "2c", "1/3", "2/3", 0.25], ["Y", "2a", 0, 0, 0], ["O", "4f", "1/3", "2/3", 0.0841]], "relaxed_in": "r²SCAN", "before_relaxation": {"source": "a calculated one from the Materials Project", "space_group": "P6_3/mmc", "cell": {"a": 3.505, "c": 12.393}, "sites": [["Ag", "2c", "1/3", "2/3", 0.25], ["Y", "2a", 0, 0, 0], ["O", "4f", "1/3", "2/3", 0.0841]]}}, "values": {"formation_energy_eV_per_atom": -2.481, "energy_above_hull_meV_per_atom": 0, "cohesive_energy_eV_per_atom": 5.65, "band_gap_eV": 2.89, "gap_is_direct": false, "least_direct_gap_eV": 3.22, "density_g_per_cm3": 5.76, "volume_Å3_per_atom": 16.49, "magnetic_order": "none", "dimensions_of_bonding": 3, "is_polar": false, "nearest_neighbours_Å": {"Ag–O": 2.06, "Y–O": 2.28}, "neighbours": {"Ag": "2 O at 2.06 Å (180° apart)", "Y": "6 O at 2.28 Å [YO₆ octahedron, angles 79 to 101°]", "O": "1 Ag at 2.06 Å and 3 Y at 2.28 Å"}, "shortest_distances_of_other_pairs_Å": {"Ag–Ag": 3.5, "Y–Y": 3.5, "Ag–Y": 3.7}, "lowest_mixture_of_other_formulas": [{"formula": "Y2O3", "space_group": "Ia-3", "share_of_atoms": 0.625, "formation_energy_eV_per_atom": -3.871, "structure_is_from": "the Materials Project"}, {"formula": "Ag2O", "space_group": "Pn-3m", "share_of_atoms": 0.375, "formation_energy_eV_per_atom": -0.148, "structure_is_from": "the Materials Project"}], "energy_above_that_mixture_meV_per_atom": -6}, "notes_on_the_results": {"notes": ["Through its 6 O, Y shares edges with 6 Y. That count leaves out Ag.", "Another structure of this formula, one built by analogy with a form of SmAgO₂, in space group R-3m, is level with the crystal, and has nearly the same volume.", "The relaxed crystal is itself among the listed phases, one from the Materials Project, and the Materials Project or the COD lists a sample in its space group.", "No moments survive from a start with parallel spins.", "The band gap is indirect, from M to Γ. The least direct gap lies at Γ."]}, "run_times": {"relaxation_and_ground_state": ["The learned potential PET-MAD, first guess at the structure, which DFT may not use (8 atoms): 8 s on 4 vCPUs (AMD EPYC).", "r²SCAN single point, 2 runs (8 atoms): 4 s (98 k-points, spin-polarised) and 4 s (363 k-points) on 4 vCPUs.", "r²SCAN relaxation (8 atoms, 98 k-points, 4 steps): 8 s on 4 vCPUs (Intel Xeon Platinum 8259CL).", "r²SCAN single point with band energies, 2 runs (8 atoms, 98 k-points): 6 s (bands at 58 k-points) and 7 s (bands at 20 k-points) on 4 vCPUs.", "Together these used 2.5 vCPU-minutes."]}}